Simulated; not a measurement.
{"formula": "B0.633Ni0.367As", "space_group": "F-43m", "property": "random alloy", "of": {"alloy": "B1-xNixAs", "x": 0.367}, "method": {"name": "r²SCAN on a special quasirandom cell of 60 atoms, at 0 K and without the entropy of mixing", "program": "The DFT code, and icet 4.0 for the arrangement", "known_error": "We have no test on such alloys, and in our tests on eight alloys of two metals, the mixing energy missed the measured or fitted one by 17 meV per atom on average, and by 48 in Cu–Au."}, "notes": ["In our tests on metals, r²SCAN made strong magnets' moments 14% too large on average, and gave moments to many that have no magnetic order, which can also shift a mixing energy.", "Without a U, r²SCAN's gap in a compound with moments on an open d shell can be several times too narrow, or missing.", "The distances are means over each shared site's 4 nearest atoms."], "caution": "Some of these results are doubtful; see the notes after them.", "values": {"mixing_energy_meV_per_atom": 76.1, "interaction_parameter_eV_per_shared_site": 0.656, "formation_energy_eV_per_atom": 0.025, "net_spin_moment_μB_per_atom": 0.02, "mean_sizes_of_spin_moments_in_atomic_spheres_μB": {"Ni": 0.1}, "density_g_per_cm3": 5.81, "volume_Å3_per_atom": 14.77, "volume_above_vegards_law_percent": -2.5, "mean_nearest_neighbour_distances_Å": {"B–As": 2.08, "Ni–As": 2.28}}, "structure": {"cell": {"a": 4.909}, "sites": [[{"B": 0.633, "Ni": 0.367}, "4a", 0, 0, 0], ["As", "4c", 0.25, 0.25, 0.25]], "relaxed_in": "r²SCAN", "starting_structure": "one between the relaxed BAs and NiAs, both begun in the structure of BAs, which is a measured one from the Crystallography Open Database"}, "ground_state": {"method": "r²SCAN", "program": "dft", "energy_above_hull_meV_per_atom": 256}, "notes_on_the_results": {"notes": ["The cell has no gap in r²SCAN, so HSE06 wasn't run.", "By a learned potential, NiAs would distort in this structure and gain 198 meV per atom. Its energy and volume leave that out, while the alloy's cell was free to distort, so the mixing energy may be too low, and the departure from Vegard's law may be the distortion's.", "Among measured and predicted phases the hull is of NiAs2 (Pnnm), B6As (R-3m) and As, and lies 180 meV per atom below the end members in this structure, from which the mixing energy is taken.", "The mixing energy takes the end members on the cell's own k-points, and would be 76.2 meV per atom with them on their usual meshes. In our tests on small cells of metals, the k-points left errors of up to 4 meV per atom in the mixing energy.", "Neither end member was found to have moments, and the cell was started with parallel spins on Ni. Another cell, which was started without spin, gave a mixing energy of 76.6 meV per atom, at x = 0.367. No other start was tried, so a lower state may exist.", "The structure is the supercell's average, in BAs's symmetry, and the atoms lie up to 0.76 Å from its sites. A learned potential took the relaxation's first steps, and DFT finished it.", "The formation energy is relative to α-rhombohedral B, ferromagnetic fcc Ni and black As (not its usual form)."]}, "run_times": {"this_property": ["r²SCAN single point, 2 runs (2 atoms): 2 s (7×7×7 k-mesh, spin-polarised) and 3 s (11×11×11 k-mesh) on 4 vCPUs (AMD EPYC).", "r²SCAN relaxation (2 atoms, 7×7×7 k-mesh, 4 steps): 3 s on 4 vCPUs (Intel Xeon 6975P-C).", "r²SCAN single point with band energies, 2 runs (2 atoms, 7×7×7 k-mesh): 2 s (bands at 8 k-points) and 5 s (bands at 73 k-points) on 4 vCPUs (AMD EPYC).", "The learned potential PET-OMat, first guess at the structure, which DFT may not use (2 atoms): 12 s on 4 vCPUs (AMD EPYC).", "r²SCAN single point, 10 runs: from 4 s (2 atoms, 12×12×12 k-mesh, light settings) to 87 s (2 atoms, 3,600 k-points) on 4 vCPUs (Intel Xeon), summing to 3.3 min.", "r²SCAN single point, 2 runs (60 atoms, 120 k-points): 4.2 min and 5.0 min (spin-polarised) on 16 vCPUs.", "r²SCAN relaxation, 4 runs (2 atoms): from 6 s (9×9×9 k-mesh, 5 steps) to 9 s (18×18×18 k-mesh, 2 steps) on 4 vCPUs (Intel Xeon), summing to 30 s.", "r²SCAN relaxation, 2 runs (60 atoms, 48 k-points): 5.0 min (8 steps) and 17 min (spin-polarised, 7 steps) on 16 vCPUs (Intel Xeon).", "r²SCAN single point with band energies (2 atoms, 11×11×11 k-mesh, bands at 199 k-points): 6 s on 4 vCPUs (Intel Xeon).", "The learned potential PET-OMat, relaxations of the shaken end members, with the choice of their supercell (60 atoms): 98 s on 4 vCPUs (AMD EPYC).", "icet and the learned potential PET-OMat, search for a special quasirandom structure, and its relaxation to start DFT from (60 atoms): 85 s on 4 vCPUs (AMD EPYC).", "Together these used 8.7 vCPU-hours.", "Its runs, timed or not, include those on its pure end members."]}}